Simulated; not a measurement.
{"formula": "Pd6AuSb2", "space_group": "C2/m", "property": "optical response and colour of a metal", "method": {"name": "r²SCAN", "program": "dft", "known_error": "In our tests on 21 metals, its reflectance near 633 nm missed the measured one by 4 percentage points in the median, but by 19 to 28 in copper, TiN and AuAl₂, and in an earlier test by 38 in VN."}, "notes": ["The spectrum is that of independent particles, without local fields or spin–orbit coupling. The free electrons' damping isn't calculated, but taken as 0.1 eV. The transitions between bands are smeared by 0.1 eV, and their lifetimes, which would smooth peaks and dips, are left out.", "A reflectance is a flat surface's at normal incidence, and the colour is that of its mirror reflection in daylight. They and ε are means over polarisations. The film is free-standing and has that mean ε, and the sunlight is AM1.5G. The sphere is far smaller than the wavelength, and a value for a range is a mean over photon energy.", "The lowest plasmon is taken as the first energy at which ε₁ rises through zero with an ε₂ under 2, or under 5 if that zero is sharp."], "structure": {"cell": {"a": 8.881, "b": 4.009, "c": 8.623, "beta": 101.58}, "sites": [["Pd", "4i", 0.0146, 0, 0.3241], ["Pd", "4i", 0.3245, 0, 0.1084], ["Pd", "4i", 0.3435, 0, 0.4454], ["Au", "2a", 0, 0, 0], ["Sb", "4i", 0.3029, 0, 0.7476]], "relaxed_in": "r²SCAN", "starting_structure": "a calculated one from the Alexandria database"}, "values": {"unscreened_plasma_energy_of_free_electrons_eV": 4.91, "least_unscreened_plasma_energy_over_polarisations_eV": 3.79, "polarisation_of_plasmon_and_onset": "in the direction in which the crystal conducts best", "lowest_plasmon_eV": null, "interband_onset_eV": null, "reflectance_percent": {"450 nm": 47, "550 nm": 53, "633 nm": 56, "650 nm": 57}, "permittivity_at_633_nm": {"ε1": -4.6, "ε2": 15}, "interband_ε2": {"0.5 eV": 77, "0.75 eV": 45, "1 eV": 30, "1.25 eV": 24, "1.5 eV": 19, "2 eV": 14, "3 eV": 10, "5 eV": 7.3}, "plasmonic_quality_−ε1/ε2_at_633_nm": 0.31, "colour_CIELAB": {"L*": 78, "a*": 1, "b*": 5, "C*": 5}, "sunlight_absorbed_by_an_opaque_piece_percent": 37, "daylight_through_a_10_nm_film_percent": 31, "width_of_hyperbolic_range_eV": 0.0, "absorption_of_a_small_sphere_in_water_um2_per_um3": {"400 to 700 nm": 21, "700 to 1350 nm": 5.5}, "mean_interband_ε2_from_800_to_2500_nm": 35}, "ground_state": {"method": "r²SCAN", "program": "dft", "energy_above_hull_meV_per_atom": 70, "magnetic_order": "none"}, "notes_on_the_results": {"notes": ["The free electrons' plasma energy is 4.91 eV (5.8 at 11° from a, 5.0 along b and 3.8 at 23° from c). The plasmon is given for light polarised in the direction in which the crystal conducts best. That polarisation's ε₁ first rises through zero at 4.83 eV, but with an ε₂ of 7.1 that is too damped to count as a plasmon. That polarisation has no plasmon up to 24 eV.", "For light polarised in the direction in which the crystal conducts best, the ε₂ of the transitions between bands is already over 1 at 0.3 eV, the lowest energy that is looked at, so no onset is given.", "At 633 nm, depending on the polarisation, the reflectance runs from 53 to 60%, a contrast of 7 points.", "The absorption of a small sphere of it in water has no strong, clear peak between 0.5 and 5 eV, but rises to 59 μm² per μm³ by 5 eV. The sphere's plasmon needs ε₁ near −3.5 and a small ε₂.", "From 3.67 eV to 5.71 eV, ε₁ is negative for one polarisation and positive for another, and that is the widest of several such stretches. But to count as hyperbolic it has to be larger in size than ε₂ in both, and no such range is 0.05 eV wide. Within that stretch it comes nearest at 5.25 eV, where ε is −0.53 + 7.3i perpendicular to the bc plane and 0.51 + 7.0i along b."]}, "run_times": {"this_property": ["r²SCAN single point with independent-particle optics (9 atoms, 384 k-points, 192-point k-mesh for the optics, 156 bands, k·p interpolation between the k-points): 4.0 min on 4 vCPUs (Intel Xeon)."]}}